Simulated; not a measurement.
{"formula": "CaPtCuGa2", "space_group": "I-4m2", "property": "Bader charges", "method": {"name": "r²SCAN, with Bader's analysis of the density", "program": "our DFT code", "known_error": "In our tests on over 100 crystals, our DFT code's and VASP's mean charges of an element differed by 0.01 e in the median, and by about 0.3 e at most, in perchlorates, where our DFT code's match a calculation with all the electrons."}, "notes": ["A Bader charge is not an oxidation state: in a salt it's usually smaller, and in an alloy it also counts how the atoms share the space.", "Our own script averages the atoms' charges, and gives any maximum of the density on a bond between two like atoms of a non-metal or metalloid to those atoms.", "Electrons between the atoms, as in an electride, count as an atom's unless the density has a maximum there.", "The values leave out spin–orbit coupling."], "structure": {"cell": {"a": 4.19, "c": 10.368}, "sites": [["Ca", "2a", 0, 0, 0], ["Pt", "2c", 0, 0.5, 0.25], ["Cu", "2d", 0, 0.5, 0.75], ["Ga", "4e", 0, 0, 0.377]], "relaxed_in": "r²SCAN", "starting_structure": "a calculated one from the Alexandria database"}, "values": {"mean_charges_e": {"Ca": 1.43, "Pt": -1.25, "Cu": -0.18, "Ga": 0.0}, "mean_basin_volumes_Å3": {"Ca": 13.9, "Pt": 25.2, "Cu": 15.9, "Ga": 18.0}}, "ground_state": {"method": "r²SCAN", "program": "our DFT code", "energy_above_hull_meV_per_atom": 70, "magnetic_order": "none"}, "run_times": {"this_property": ["Our DFT code, r²SCAN single point with Bader charges (5 atoms, 972 k-points): 18 s on 4 vCPUs (Intel Xeon)."]}}